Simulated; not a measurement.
{"formula": "KNaSO4", "space_group": "P3m1", "property": "infrared spectrum", "method": {"name": "r²SCAN, from the harmonic vibrations at Γ and the Born charges", "program": "dft", "known_error": "In our tests of r²SCAN on 200 measured infrared and Raman lines of 41 crystals, half of the frequencies were within 1.6% and nine in ten within 7%, soft ones worst, but no intensity was compared with a measurement."}, "notes": ["By symmetry, the optical modes are 11A1 + 13E, seen in both Raman and infrared spectra; and 2A2, seen in neither.", "Only a few kinds of bond are examined in naming a mode's motion, so it may also stretch others.", "The lines are at their harmonic, transverse frequencies, and a negative one is imaginary. Stability away from Γ wasn't calculated. Intensities are areas, averaged over directions and for a mole of the formula as it's written. A relative one has the largest as 100, and is null where symmetry forbids the line. Brackets give the direction of the field that is absorbed. Only the main shares of the kinetic energy are given.", "The remaining notes are on the crystal's structure and ground state.", "The gap in r²SCAN is typically 20 to 30% too narrow, by our tests."], "caution": "Some of these results are doubtful; see the notes after them.", "structure": {"cell": {"a": 5.581, "c": 7.16}, "sites": [["K", "1a", 0, 0, 0], ["K", "1b", "1/3", "2/3", 0.3328], ["Na", "1a", 0, 0, 0.4988], ["Na", "1c", "2/3", "1/3", 0.7011], ["S", "1b", "1/3", "2/3", 0.7718], ["S", "1c", "2/3", "1/3", 0.2258], ["O", "1b", "1/3", "2/3", 0.9756], ["O", "1c", "2/3", "1/3", 0.0205], ["O", "3d", 0.1891, 0.8109, 0.6981], ["O", "3d", 0.8107, 0.1893, 0.2984]], "relaxed_in": "r²SCAN", "starting_structure": "a calculated one from the Materials Project"}, "values": {"infrared_active_lines": 24, "strongest_line_cm-1": null, "as_calculated_for_the_unstable_structure": {"strongest_line_cm-1": 1101, "its_intensity_km_per_mol": 1151, "total_intensity_km_per_mol": 2899, "highest_polar_longitudinal_frequency_cm-1": 1251, "lines": [{"frequency_cm-1": -110, "symmetry": "A2", "relative_intensity": null, "raman_active": false, "kinetic_energy": "O 100%", "motion": "turns SO₄ groups"}, {"frequency_cm-1": 38, "symmetry": "E (⊥ c)", "relative_intensity": 2, "raman_active": true, "kinetic_energy": "Na 49%, O 38%"}, {"frequency_cm-1": 63, "symmetry": "E (⊥ c)", "relative_intensity": 8, "raman_active": true, "kinetic_energy": "O 53%, Na 20%"}, {"frequency_cm-1": 85, "symmetry": "E (⊥ c)", "relative_intensity": 3, "raman_active": true, "kinetic_energy": "O 45%, K 31%, Na 15%"}, {"frequency_cm-1": 131, "symmetry": "E (⊥ c)", "relative_intensity": 0, "raman_active": true, "kinetic_energy": "O 70%, K 25%", "motion": "turns SO₄ groups"}, {"frequency_cm-1": 136, "symmetry": "E (⊥ c)", "relative_intensity": 0, "raman_active": true, "kinetic_energy": "O 60%, K 25%"}, {"frequency_cm-1": 138, "symmetry": "A1 (∥ c)", "relative_intensity": 0, "raman_active": true, "kinetic_energy": "K 38%, O 32%, S 21%"}, {"frequency_cm-1": 153, "symmetry": "A2", "relative_intensity": null, "raman_active": false, "kinetic_energy": "O 100%", "motion": "turns SO₄ groups"}, {"frequency_cm-1": 157, "symmetry": "A1 (∥ c)", "relative_intensity": 0, "raman_active": true, "kinetic_energy": "Na 65%, K 34%"}, {"frequency_cm-1": 170, "symmetry": "A1 (∥ c)", "relative_intensity": 6, "raman_active": true, "kinetic_energy": "K 43%, Na 24%, O 23%"}, {"frequency_cm-1": 175, "symmetry": "E (⊥ c)", "relative_intensity": 6, "raman_active": true, "kinetic_energy": "K 64%, O 25%"}, {"frequency_cm-1": 197, "symmetry": "A1 (∥ c)", "relative_intensity": 2, "raman_active": true, "kinetic_energy": "K 50%, O 29%"}, {"frequency_cm-1": 216, "symmetry": "E (⊥ c)", "relative_intensity": 10, "raman_active": true, "kinetic_energy": "Na 91%"}, {"frequency_cm-1": 238, "symmetry": "A1 (∥ c)", "relative_intensity": 7, "raman_active": true, "kinetic_energy": "Na 78%"}, {"frequency_cm-1": 438, "symmetry": "E (⊥ c)", "relative_intensity": 0, "raman_active": true, "kinetic_energy": "O 100%", "motion": "bends SO₄ groups"}, {"frequency_cm-1": 446, "symmetry": "E (⊥ c)", "relative_intensity": 0, "raman_active": true, "kinetic_energy": "O 100%", "motion": "bends SO₄ groups"}, {"frequency_cm-1": 606, "symmetry": "E (⊥ c)", "relative_intensity": 9, "raman_active": true, "kinetic_energy": "O 74%, S 25%", "motion": "bends SO₄ groups"}, {"frequency_cm-1": 607, "symmetry": "A1 (∥ c)", "relative_intensity": 7, "raman_active": true, "kinetic_energy": "O 75%, S 25%", "motion": "bends SO₄ groups"}, {"frequency_cm-1": 609, "symmetry": "E (⊥ c)", "relative_intensity": 2, "raman_active": true, "kinetic_energy": "O 77%, S 23%", "motion": "bends SO₄ groups"}, {"frequency_cm-1": 624, "symmetry": "A1 (∥ c)", "relative_intensity": 0, "raman_active": true, "kinetic_energy": "O 80%, S 20%", "motion": "bends SO₄ groups"}, {"frequency_cm-1": 993, "symmetry": "A1 (∥ c)", "relative_intensity": 2, "raman_active": true, "kinetic_energy": "O 99%", "motion": "stretches S–O symmetrically"}, {"frequency_cm-1": 998, "symmetry": "A1 (∥ c)", "relative_intensity": 0, "raman_active": true, "kinetic_energy": "O 100%", "motion": "stretches S–O symmetrically"}, {"frequency_cm-1": 1081, "symmetry": "E (⊥ c)", "relative_intensity": 26, "raman_active": true, "kinetic_energy": "O 56%, S 44%", "motion": "stretches S–O antisymmetrically"}, {"frequency_cm-1": 1101, "symmetry": "E (⊥ c)", "relative_intensity": 100, "raman_active": true, "kinetic_energy": "O 56%, S 44%", "motion": "stretches S–O antisymmetrically"}, {"frequency_cm-1": 1169, "symmetry": "A1 (∥ c)", "relative_intensity": 51, "raman_active": true, "kinetic_energy": "O 57%, S 43%", "motion": "stretches S–O antisymmetrically"}, {"frequency_cm-1": 1212, "symmetry": "A1 (∥ c)", "relative_intensity": 10, "raman_active": true, "kinetic_energy": "O 55%, S 45%", "motion": "stretches S–O antisymmetrically"}]}}, "ground_state": {"method": "r²SCAN", "program": "dft", "energy_above_hull_meV_per_atom": 14, "magnetic_order": "none"}, "notes_on_the_results": {"notes": ["No line or strength counts as a value, since the structure is unstable.", "The Born charges, as means over directions and each element's atoms, are 1.18 for K, 1.19 for Na, 3.24 for S and −1.40 for O. A line's dipole needn't follow from the mean Born charges, since their principal values run from −2.19 to −0.92 for O.", "An imaginary frequency means that in r²SCAN the crystal would distort along that vibration. Moving the atoms along the vibration at 110i cm⁻¹ would lower the space group to P3."]}, "run_times": {"this_property": ["r²SCAN DFPT Γ-point phonons, permittivity and Born charges with their ground state (14 atoms, 4×4×4 k-mesh, further k-points of its own for the field's response): 29 s on 16 vCPUs (AMD EPYC)."]}}